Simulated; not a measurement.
{"material": "β-Al₀.₂₅Ga₁.₇₅O₃/β-AlGaO₃ on β-Al₀.₂₅Ga₁.₇₅O₃(010)", "family": "junctions of β-Ga₂O₃'s alloys", "design": {"substrate": "beta-Al0.25Ga1.75O3", "face": "010", "first": "beta-Al0.25Ga1.75O3", "second": "beta-AlGaO3"}, "junction": "β-Al₀.₂₅Ga₁.₇₅O₃/β-AlGaO₃ on β-Al₀.₂₅Ga₁.₇₅O₃(010)", "structure": "β-gallia", "substrate": "β-Al₀.₂₅Ga₁.₇₅O₃", "face": "(010)", "method": {"program": "dft", "version": "0.2.0 for most permittivities and relaxations of superlattices", "settings": "PAW at 520 eV. Each layer is relaxed in r²SCAN as a strained bulk crystal. Its band edges are those of a dielectric-dependent hybrid, which is PBE0 with its share of exact exchange set once to the inverse of the layer's electronic permittivity in r²SCAN. r²SCAN adds the shifts from a finer k-mesh and from spin–orbit coupling. The potentials at the atoms of an r²SCAN superlattice line up the two layers, whose middles are held while the interfaces relax, and the barriers are the mean of its two interfaces'."}, "check_against_measurements": {"summary": "The barrier for electrons was compared with 10 measured junctions of β-(Al,Ga)₂O₃ on β-Ga₂O₃ (Bhuiyan et al., 2020, 2021 and 2023; Wakabayashi et al., 2018), each a valence offset from photoemission plus measured gaps, with up to 52% Al, which was rounded to eighths. Its mean error was 0.07 eV in a value and 0.12 eV in a change between two junctions, but nine of the ten come from one laboratory and are uncertain by 0.15 to 0.2 eV, and four are on (100), which isn't offered here since its calculated value depends by up to 0.2 eV on where the alloy's cell is cut. The barrier for holes, on which the type of alignment rests, failed its check, and the face's effect, alloys with In or more Al, other substrates and the gaps are unchecked.", "properties": {"barrier for electrons": {"bar": "met", "least_change_taken_as_resolved": "0.2 eV"}}, "failed": {"barrier for holes": "an error in a change of 0.133 eV, against a bar of 0.06 and 0.125 for predicting no change"}}, "warnings": "An alloy is one small ordered cell, the interfaces are undoped, and the atoms don't vibrate. Whether a layer could be grown, or would relax its strain, separate or take another structure, is untested.", "definitions": "The barrier for electrons is the second layer's conduction edge less the first's, and that for holes is the first's valence edge less the second's. Of the four methods, the last is the result, and the only one that the check against measurements speaks of. The substrate only sets the lattice in the plane. Strain is positive under tension, against a lattice that in an alloy is interpolated linearly between calculated ones.", "barriers_from_the_first_layer_into_the_second_eV": {"r²SCAN": {"electrons": 0.769, "holes": -0.179}, "HSE06": {"electrons": 0.738, "holes": -0.14}, "dielectric-dependent hybrid": {"electrons": 0.84, "holes": 0.044}, "that hybrid with spin–orbit coupling": {"electrons": 0.84, "holes": 0.044}}, "calculated_alignment": "between straddling and staggered, as one barrier is under 0.1 eV", "layers": [{"material": "β-Al₀.₂₅Ga₁.₇₅O₃", "is_an_ordered_model_of_an_alloy": true, "strains_along_the_cell_vectors_in_the_plane_percent": [0.0, 0.0], "principal_strains_in_the_plane_percent": [0.0, 0.0], "strain_along_the_growth_percent": -0.18, "mean_bonds_A": {"Al–O": 1.942, "Ga–O": 1.993, "Ga–O in tetrahedra": 1.843}, "electronic_permittivity_r2scan": 3.66, "share_of_exact_exchange": 0.273, "orbitals_of_the_edges_r2scan": {"valence": {"O 2p": 0.985, "Ga 4p": 0.005, "Ga 3d": 0.006}, "conduction": {"O 2s": 0.314, "O 2p": 0.026, "Al 3s": 0.039, "Ga 4s": 0.607, "Ga 4p": 0.013}}, "gap_eV": {"r²SCAN": 3.211, "HSE06": 4.351, "dielectric-dependent hybrid": 5.309, "that hybrid with spin–orbit coupling": 5.31}, "structure_before_relaxing_A": {"symbols": ["O", "O", "O", "O", "O", "O", "O", "O", "O", "O", "O", "O", "Al", "Ga", "Ga", "Ga", "Ga", "Ga", "Ga", "Ga"], "cell": [[5.785, 0.0, 0.0], [-2.9179, 11.843862, 0.0], [0.0, 0.0, 3.023]], "positions": [[0.154896, 1.954237, 0.0], [2.752158, 2.048988, 0.0], [0.039466, 5.874555, 0.0], [2.827633, 5.969306, 0.0], [0.114941, 9.794874, 0.0], [2.712203, 9.889625, 0.0], [4.286583, 0.047375, 1.5115], [1.573892, 3.872943, 1.5115], [4.171153, 3.967694, 1.5115], [-1.304054, 7.876168, 1.5115], [1.293208, 7.970919, 1.5115], [-1.419484, 11.796486, 1.5115], [2.976424, 4.026913, 0.0], [-0.109324, 7.816949, 0.0], [1.349626, 1.895018, 1.5115], [1.517474, 9.948844, 1.5115], [4.336464, 1.065948, 0.0], [-1.469364, 10.777914, 0.0], [-0.010414, 4.855983, 1.5115], [2.877514, 6.987878, 1.5115]]}, "structure_after_relaxing_A": {"symbols": ["O", "O", "O", "O", "O", "O", "O", "O", "O", "O", "O", "O", "Al", "Ga", "Ga", "Ga", "Ga", "Ga", "Ga", "Ga"], "cell": [[5.785, 0.0, 0.0], [-2.9179, 11.843862, 0.0], [0.0, 0.0, 3.017484]], "positions": [[0.157082, 1.990999, 0.0], [2.77587, 2.116999, 0.0], [0.026928, 5.853687, 0.0], [2.831387, 5.894978, 0.0], [0.114387, 9.785463, 0.0], [2.722528, 9.902598, 0.0], [4.29579, 0.057468, 1.508742], [1.608932, 3.893944, 1.508742], [4.114843, 3.992403, 1.508742], [-1.323788, 7.848258, 1.508742], [1.297678, 7.954128, 1.508742], [-1.413045, 11.827394, 1.508742], [2.962351, 4.040322, 0.0], [-0.109235, 7.778723, 0.0], [1.374997, 1.91109, 1.508742], [1.513877, 9.958215, 1.508742], [4.33982, 1.100389, 0.0], [-1.459147, 10.781283, 0.0], [-0.02691, 4.808947, 1.508742], [2.86665, 6.941329, 1.508742]]}}, {"material": "β-AlGaO₃", "is_an_ordered_model_of_an_alloy": true, "strains_along_the_cell_vectors_in_the_plane_percent": [1.24, 1.39], "principal_strains_in_the_plane_percent": [1.22, 1.45], "strain_along_the_growth_percent": -1.38, "mean_bonds_A": {"Al–O": 1.938, "Ga–O in tetrahedra": 1.85}, "electronic_permittivity_r2scan": 3.36, "share_of_exact_exchange": 0.298, "orbitals_of_the_edges_r2scan": {"valence": {"O 2p": 0.981, "Ga 4p": 0.007}, "conduction": {"O 2s": 0.302, "O 2p": 0.06, "Al 3s": 0.197, "Ga 4s": 0.424, "Ga 4p": 0.015}}, "gap_eV": {"r²SCAN": 3.801, "HSE06": 4.948, "dielectric-dependent hybrid": 6.194, "that hybrid with spin–orbit coupling": 6.194}, "structure_before_relaxing_A": {"symbols": ["O", "O", "O", "O", "O", "O", "O", "O", "O", "O", "O", "O", "Al", "Al", "Al", "Al", "Ga", "Ga", "Ga", "Ga"], "cell": [[5.785, 0.0, 0.0], [-2.9179, 11.843862, 0.0], [0.0, 0.0, 2.950434]], "positions": [[0.154896, 1.954237, 0.0], [2.752158, 2.048988, 0.0], [0.039466, 5.874555, 0.0], [2.827633, 5.969306, 0.0], [0.114941, 9.794874, 0.0], [2.712203, 9.889625, 0.0], [4.286583, 0.047375, 1.475217], [1.573892, 3.872943, 1.475217], [4.171153, 3.967694, 1.475217], [-1.304054, 7.876168, 1.475217], [1.293208, 7.970919, 1.475217], [-1.419484, 11.796486, 1.475217], [2.976424, 4.026913, 0.0], [-0.109324, 7.816949, 0.0], [1.349626, 1.895018, 1.475217], [1.517474, 9.948844, 1.475217], [4.336464, 1.065948, 0.0], [-1.469364, 10.777914, 0.0], [-0.010414, 4.855983, 1.475217], [2.877514, 6.987878, 1.475217]]}, "structure_after_relaxing_A": {"symbols": ["O", "O", "O", "O", "O", "O", "O", "O", "O", "O", "O", "O", "Al", "Al", "Al", "Al", "Ga", "Ga", "Ga", "Ga"], "cell": [[5.785, 0.0, 0.0], [-2.9179, 11.843862, 0.0], [0.0, 0.0, 2.932903]], "positions": [[0.199798, 1.932201, 0.0], [2.744019, 2.080499, 0.0], [0.042991, 5.938378, 0.0], [2.824108, 5.905484, -0.0], [0.123081, 9.763363, 0.0], [2.667302, 9.91166, 0.0], [4.283059, -0.016447, 1.466451], [1.582031, 3.841432, 1.466451], [4.126252, 3.989729, 1.466451], [-1.259153, 7.854132, 1.466451], [1.285069, 8.00243, 1.466451], [-1.415959, 11.860309, 1.466451], [2.943689, 4.03186, 0.0], [-0.076589, 7.812002, 0.0], [1.382361, 1.890071, 1.466451], [1.484739, 9.953791, 1.466451], [4.347269, 1.083007, 0.0], [-1.480169, 10.760854, -0.0], [-0.021219, 4.838923, 1.466451], [2.888319, 7.004938, 1.466451]]}}], "superlattice": {"thicknesses_A": {"β-Al₀.₂₅Ga₁.₇₅O₃": 10.6, "β-AlGaO₃": 10.3}, "atoms_held": [2, 5, 9, 12, 16, 19, 22, 25, 29, 32, 36, 39, 44, 47, 50, 53, 58, 61, 64, 67, 71, 74, 78, 81, 85, 88, 93, 96, 100, 103, 107, 110, 113, 116, 121, 124, 127, 130, 135, 138], "structure_before_relaxing_A": {"symbols": ["O", "O", "O", "O", "O", "O", "O", "O", "O", "O", "O", "O", "O", "O", "O", "O", "O", "O", "O", "O", "O", "O", "O", "O", "O", "O", "O", "O", "O", "O", "O", "O", "O", "O", "O", "O", "O", "O", "O", "O", "O", "O", "Al", "Al", "Al", "Al", "Ga", "Ga", "Ga", "Ga", "Ga", "Ga", "Ga", "Ga", "Ga", "Ga", "Ga", "Ga", "Ga", "Ga", "Ga", "Ga", "Ga", "Ga", "Ga", "Ga", "Ga", "Ga", "Ga", "Ga", "O", "O", "O", "O", "O", "O", "O", "O", "O", "O", "O", "O", "O", "O", "O", "O", "O", "O", "O", "O", "O", "O", "O", "O", "O", "O", "O", "O", "O", "O", "O", "O", "O", "O", "O", "O", "O", "O", "O", "O", "O", "O", "Al", "Al", "Al", "Al", "Al", "Al", "Al", "Al", "Al", "Al", "Al", "Al", "Al", "Al", "Ga", "Ga", "Ga", "Ga", "Ga", "Ga", "Ga", "Ga", "Ga", "Ga", "Ga", "Ga", "Ga", "Ga"], "cell": [[5.785, 0.0, 0.0], [-2.9179, 11.843862, 0.0], [0.0, 0.0, 20.826354]], "positions": [[0.157082, 1.990999, 0.0], [0.157082, 1.990999, 3.017484], [0.157082, 1.990999, 6.034968], [0.157082, 1.990999, 9.052452], [2.77587, 2.116999, 3.017484], [2.77587, 2.116999, 6.034968], [2.77587, 2.116999, 9.052452], [0.026928, 5.853687, 0.0], [0.026928, 5.853687, 3.017484], [0.026928, 5.853687, 6.034968], [0.026928, 5.853687, 9.052452], [2.831387, 5.894978, 3.017484], [2.831387, 5.894978, 6.034968], [2.831387, 5.894978, 9.052452], [0.114387, 9.785463, 0.0], [0.114387, 9.785463, 3.017484], [0.114387, 9.785463, 6.034968], [0.114387, 9.785463, 9.052452], [2.722528, 9.902598, 3.017484], [2.722528, 9.902598, 6.034968], [2.722528, 9.902598, 9.052452], [4.29579, 0.057468, 1.508742], [4.29579, 0.057468, 4.526226], [4.29579, 0.057468, 7.54371], [1.608932, 3.893944, 1.508742], [1.608932, 3.893944, 4.526226], [1.608932, 3.893944, 7.54371], [1.608932, 3.893944, 10.561194], [4.114843, 3.992403, 1.508742], [4.114843, 3.992403, 4.526226], [4.114843, 3.992403, 7.54371], [-1.323788, 7.848258, 1.508742], [-1.323788, 7.848258, 4.526226], [-1.323788, 7.848258, 7.54371], [-1.323788, 7.848258, 10.561194], [1.297678, 7.954128, 1.508742], [1.297678, 7.954128, 4.526226], [1.297678, 7.954128, 7.54371], [-1.413045, 11.827394, 1.508742], [-1.413045, 11.827394, 4.526226], [-1.413045, 11.827394, 7.54371], [-1.413045, 11.827394, 10.561194], [2.962351, 4.040322, 0.0], [2.962351, 4.040322, 3.017484], [2.962351, 4.040322, 6.034968], [2.962351, 4.040322, 9.052452], [-0.109235, 7.778723, 3.017484], [-0.109235, 7.778723, 6.034968], [-0.109235, 7.778723, 9.052452], [1.374997, 1.91109, 1.508742], [1.374997, 1.91109, 4.526226], [1.374997, 1.91109, 7.54371], [1.513877, 9.958215, 1.508742], [1.513877, 9.958215, 4.526226], [1.513877, 9.958215, 7.54371], [1.513877, 9.958215, 10.561194], [4.33982, 1.100389, 0.0], [4.33982, 1.100389, 3.017484], [4.33982, 1.100389, 6.034968], [4.33982, 1.100389, 9.052452], [-1.459147, 10.781283, 3.017484], [-1.459147, 10.781283, 6.034968], [-1.459147, 10.781283, 9.052452], [-0.02691, 4.808947, 1.508742], [-0.02691, 4.808947, 4.526226], [-0.02691, 4.808947, 7.54371], [2.86665, 6.941329, 1.508742], [2.86665, 6.941329, 4.526226], [2.86665, 6.941329, 7.54371], [2.86665, 6.941329, 10.561194], [0.199798, 1.932201, 12.027646], [0.199798, 1.932201, 14.960549], [0.199798, 1.932201, 17.893452], [2.744019, 2.080499, 12.027646], [2.744019, 2.080499, 14.960549], [2.744019, 2.080499, 17.893452], [2.744019, 2.080499, 0.0], [0.042991, 5.938378, 12.027646], [0.042991, 5.938378, 14.960549], [0.042991, 5.938378, 17.893452], [2.824108, 5.905484, 12.027646], [2.824108, 5.905484, 14.960549], [2.824108, 5.905484, 17.893452], [2.824108, 5.905484, 0.0], [0.123081, 9.763363, 12.027646], [0.123081, 9.763363, 14.960549], [0.123081, 9.763363, 17.893452], [2.667302, 9.91166, 12.027646], [2.667302, 9.91166, 14.960549], [2.667302, 9.91166, 17.893452], [2.667302, 9.91166, 0.0], [1.365159, 11.827415, 10.561194], [1.365159, 11.827415, 13.494097], [1.365159, 11.827415, 16.427], [1.365159, 11.827415, 19.359903], [1.582031, 3.841432, 13.494097], [1.582031, 3.841432, 16.427], [1.582031, 3.841432, 19.359903], [4.126252, 3.989729, 10.561194], [4.126252, 3.989729, 13.494097], [4.126252, 3.989729, 16.427], [4.126252, 3.989729, 19.359903], [-1.259153, 7.854132, 13.494097], [-1.259153, 7.854132, 16.427], [-1.259153, 7.854132, 19.359903], [1.285069, 8.00243, 10.561194], [1.285069, 8.00243, 13.494097], [1.285069, 8.00243, 16.427], [1.285069, 8.00243, 19.359903], [1.501941, 0.016447, 13.494097], [1.501941, 0.016447, 16.427], [1.501941, 0.016447, 19.359903], [2.943689, 4.03186, 12.027646], [2.943689, 4.03186, 14.960549], [2.943689, 4.03186, 17.893452], [-0.076589, 7.812002, 12.027646], [-0.076589, 7.812002, 14.960549], [-0.076589, 7.812002, 17.893452], [-0.076589, 7.812002, 0.0], [1.382361, 1.890071, 10.561194], [1.382361, 1.890071, 13.494097], [1.382361, 1.890071, 16.427], [1.382361, 1.890071, 19.359903], [1.484739, 9.953791, 13.494097], [1.484739, 9.953791, 16.427], [1.484739, 9.953791, 19.359903], [4.347269, 1.083007, 12.027646], [4.347269, 1.083007, 14.960549], [4.347269, 1.083007, 17.893452], [-1.480169, 10.760854, 12.027646], [-1.480169, 10.760854, 14.960549], [-1.480169, 10.760854, 17.893452], [-1.480169, 10.760854, 0.0], [-0.021219, 4.838923, 10.561194], [-0.021219, 4.838923, 13.494097], [-0.021219, 4.838923, 16.427], [-0.021219, 4.838923, 19.359903], [2.888319, 7.004938, 13.494097], [2.888319, 7.004938, 16.427], [2.888319, 7.004938, 19.359903]]}, "structure_after_relaxing_A": {"symbols": ["O", "O", "O", "O", "O", "O", "O", "O", "O", "O", "O", "O", "O", "O", "O", "O", "O", "O", "O", "O", "O", "O", "O", "O", "O", "O", "O", "O", "O", "O", "O", "O", "O", "O", "O", "O", "O", "O", "O", "O", "O", "O", "Al", "Al", "Al", "Al", "Ga", "Ga", "Ga", "Ga", "Ga", "Ga", "Ga", "Ga", "Ga", "Ga", "Ga", "Ga", "Ga", "Ga", "Ga", "Ga", "Ga", "Ga", "Ga", "Ga", "Ga", "Ga", "Ga", "Ga", "O", "O", "O", "O", "O", "O", "O", "O", "O", "O", "O", "O", "O", "O", "O", "O", "O", "O", "O", "O", "O", "O", "O", "O", "O", "O", "O", "O", "O", "O", "O", "O", "O", "O", "O", "O", "O", "O", "O", "O", "O", "O", "Al", "Al", "Al", "Al", "Al", "Al", "Al", "Al", "Al", "Al", "Al", "Al", "Al", "Al", "Ga", "Ga", "Ga", "Ga", "Ga", "Ga", "Ga", "Ga", "Ga", "Ga", "Ga", "Ga", "Ga", "Ga"], "cell": [[5.785, 0.0, 0.0], [-2.9179, 11.843862, 0.0], [0.0, 0.0, 20.826354]], "positions": [[0.178043, 1.956819, -0.038286], [0.157207, 1.98629, 3.013983], [0.157082, 1.990999, 6.034968], [0.191252, 1.970604, 9.10327], [2.772967, 2.118439, 3.012628], [2.77587, 2.116999, 6.034968], [2.759695, 2.107025, 9.091245], [0.037318, 5.925626, 0.031482], [0.030464, 5.864409, 3.0256], [0.026928, 5.853687, 6.034968], [0.029864, 5.861791, 9.036449], [2.837366, 5.905657, 3.011532], [2.831387, 5.894978, 6.034968], [2.829471, 5.899149, 9.045451], [0.110016, 9.748582, -0.027792], [0.114347, 9.780404, 3.013287], [0.114387, 9.785463, 6.034968], [0.11299, 9.78917, 9.048631], [2.722028, 9.886442, 3.010086], [2.722528, 9.902598, 6.034968], [2.735047, 9.894185, 9.051774], [4.292811, 0.05271, 1.51831], [4.29579, 0.057468, 4.526226], [4.303733, 0.066261, 7.546597], [1.602722, 3.892163, 1.509163], [1.608932, 3.893944, 4.526226], [1.606512, 3.889464, 7.546035], [1.588261, 3.845151, 10.542564], [4.123534, 3.992451, 1.515556], [4.114843, 3.992403, 4.526226], [4.114539, 3.979819, 7.543891], [-1.290692, 7.849387, 1.454196], [-1.323788, 7.848258, 4.526226], [-1.325546, 7.849936, 7.544348], [-1.293496, 7.850291, 10.598174], [1.285445, 7.95528, 1.462599], [1.297678, 7.954128, 4.526226], [1.296098, 7.959297, 7.545361], [-1.417146, 11.812016, 1.514381], [-1.413045, 11.827394, 4.526226], [-1.408793, 11.832788, 7.535639], [-1.41156, 11.873267, 10.537215], [2.954075, 4.038715, 0.023191], [2.962496, 4.042518, 3.016728], [2.962351, 4.040322, 6.034968], [2.953295, 4.034972, 9.046622], [-0.115096, 7.7859, 3.003772], [-0.109235, 7.778723, 6.034968], [-0.115294, 7.787038, 9.05796], [1.364068, 1.900229, 1.496502], [1.374997, 1.91109, 4.526226], [1.367727, 1.910087, 7.556859], [1.514609, 9.956495, 1.493767], [1.513877, 9.958215, 4.526226], [1.515769, 9.962803, 7.546886], [1.517283, 9.961646, 10.556867], [4.342146, 1.090009, 0.005807], [4.335913, 1.102859, 3.019886], [4.33982, 1.100389, 6.034968], [4.34978, 1.119948, 9.050404], [-1.462236, 10.775151, 3.022693], [-1.459147, 10.781283, 6.034968], [-1.456199, 10.800478, 9.050655], [-0.025153, 4.835324, 1.509732], [-0.02691, 4.808947, 4.526226], [-0.030967, 4.808013, 7.539107], [2.880056, 6.966456, 1.509761], [2.86665, 6.941329, 4.526226], [2.862916, 6.947025, 7.538714], [2.879409, 6.966063, 10.540324], [0.212164, 1.944967, 12.023973], [0.199798, 1.932201, 14.960549], [0.200569, 1.930106, 17.890226], [2.74698, 2.089447, 12.021727], [2.744019, 2.080499, 14.960549], [2.746678, 2.082997, 17.893786], [2.761323, 2.100776, -0.024023], [0.037958, 5.921362, 12.00962], [0.042991, 5.938378, 14.960549], [0.044537, 5.933102, 17.8988], [2.819759, 5.891224, 12.02272], [2.824108, 5.905484, 14.960549], [2.82572, 5.908474, 17.897622], [2.826772, 5.898869, 0.020546], [0.109612, 9.757946, 12.067324], [0.123081, 9.763363, 14.960549], [0.121161, 9.762857, 17.894762], [2.704875, 9.916333, 12.081652], [2.667302, 9.91166, 14.960549], [2.666991, 9.916575, 17.890622], [2.692433, 9.908906, -0.042728], [1.374576, 11.89171, 10.532274], [1.36819, 11.838094, 13.484133], [1.365159, 11.827415, 16.427], [1.361488, 11.826067, 19.370617], [1.582902, 3.842493, 13.494162], [1.582031, 3.841432, 16.427], [1.584774, 3.848957, 19.363805], [4.117865, 3.992293, 10.534934], [4.126919, 3.986277, 13.488826], [4.126252, 3.989729, 16.427], [4.126849, 4.001268, 19.371081], [-1.257368, 7.835482, 13.499877], [-1.259153, 7.854132, 16.427], [-1.255292, 7.835108, 19.362607], [1.28615, 7.957364, 10.587366], [1.284916, 7.995638, 13.496857], [1.285069, 8.00243, 16.427], [1.285773, 7.992534, 19.361058], [1.509441, 0.029931, 13.498585], [1.501941, 0.016447, 16.427], [1.5063, 0.026279, 19.370773], [2.945899, 4.030827, 12.016958], [2.943689, 4.03186, 14.960549], [2.946599, 4.038755, 17.898762], [-0.079436, 7.797803, 12.038391], [-0.076589, 7.812002, 14.960549], [-0.07746, 7.804538, 17.894491], [-0.079758, 7.796699, 0.00464], [1.394708, 1.909202, 10.555705], [1.385513, 1.898702, 13.498002], [1.382361, 1.890071, 16.427], [1.39002, 1.902209, 19.349356], [1.482092, 9.957048, 13.505831], [1.484739, 9.953791, 16.427], [1.47885, 9.947746, 19.349717], [4.356973, 1.108192, 12.025477], [4.347269, 1.083007, 14.960549], [4.348293, 1.080096, 17.898505], [-1.460441, 10.787429, 12.024376], [-1.480169, 10.760854, 14.960549], [-1.48066, 10.767784, 17.900682], [-1.466465, 10.762207, 0.007129], [-0.022113, 4.816711, 10.541508], [-0.021659, 4.839415, 13.490772], [-0.021219, 4.838923, 16.427], [-0.018128, 4.841707, 19.374136], [2.886673, 6.998126, 13.487688], [2.888319, 7.004938, 16.427], [2.888797, 6.99721, 19.374486]]}}, "run_times": ["r²SCAN relaxation of a strained layer in the DFT code, 2 runs (20 atoms): 40 to 49 s each on 16 vCPUs (AMD EPYC, Intel Xeon).", "r²SCAN bands and permittivity of a strained layer in the DFT code, 2 runs (20 atoms): 56 to 200 s each on 16 vCPUs (AMD EPYC, Intel Xeon).", "r²SCAN, HSE06, dielectric-dependent hybrid and spin–orbit levels of a strained layer in the DFT code, 2 runs (20 atoms): 77 to 144 s each on 16 vCPUs (AMD EPYC).", "r²SCAN relaxation of the superlattice (140 atoms): 95 s on 16 vCPUs (AMD EPYC)."]}